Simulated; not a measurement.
{"formula": "Cs2NbBr6", "space_group": "Fm-3m", "property": "effective masses", "method": {"name": "r²SCAN+rVV10 without spin–orbit coupling or phonons, as the bare bands' conductivity masses, averaged over each edge's carriers at 300 K", "program": "The DFT code and BoltzTraP2 26.3.1"}, "notes": ["The distance to the next band is the least at one k-point, among the states within 0.1 eV of the edge.", "The masses are averaged over magnetic domains.", "A density-of-states mass is that of one band with both spins which would hold as many carriers.", "The moments are held in their order, which a real crystal may have lost at 300 K. Another order, even of nearly the same energy, can halve or double a heavy mass.", "Coordinates of k are in the reciprocal axes of the conventional cell.", "The remaining notes are on the crystal's structure and ground state.", "Without a U, the gap in r²SCAN+rVV10 of a compound with moments on an open d shell can be several times too narrow.", "r²SCAN+rVV10 can choose the wrong magnetic order, or give one to a crystal that really has none."], "caution": "Some of these results are doubtful; see the notes after them.", "structure": {"cell": {"a": 10.69}, "sites": [["Cs", "8c", 0.25, 0.25, 0.25], ["Nb", "4a", 0, 0, 0], ["Br", "24e", 0.2417, 0, 0]], "relaxed_in": "r²SCAN+rVV10", "starting_structure": "a calculated one, made by putting other elements into a structure from the Materials Project or the Crystallography Open Database and relaxing it with the learned potential PET-OMat"}, "values": {"electron_mass_mₑ": 3.1, "electron_density_of_states_mass_mₑ": 3.1, "effective_density_of_conduction_states_at_300_K_per_cm3": 1.4e+20, "conduction_bottom_at": "Γ", "distance_to_the_next_conduction_band_of_its_spin_eV": 0.0, "distance_to_the_conduction_bottom_of_the_other_spin_eV": 0.47, "hole_mass_mₑ": 6.1, "hole_density_of_states_mass_mₑ": 8.2, "effective_density_of_valence_states_at_300_K_per_cm3": 5.8e+20, "valence_top_at": "near k = (0.93, 0.5, 0.06)", "distance_to_the_next_valence_band_of_its_spin_eV": 1.64, "distance_to_the_valence_top_of_the_other_spin_eV": 1.69}, "ground_state": {"method": "r²SCAN+rVV10", "program": "dft", "energy_above_hull_meV_per_atom": 0, "magnetic_order": "ferromagnetic"}, "notes_on_the_results": {"notes": ["Two bands of one spin meet at the conduction bottom, to within 5 meV.", "The gap of these bands, 0.35 eV, is well under HSE06's, 1.43, so their edges may be other states than the real ones, or have other shapes.", "The remaining notes are on the crystal's structure and ground state.", "A distortion to a lower symmetry strains the crystal by up to 0.6% and shifts atoms by up to 0.01 Å, which is averaged out in the structure that is given."], "on_the_method": {"known_error": "We have no test on magnets or on bands as narrow as its electrons' and holes', whose masses depend strongly on the functional, and whose real carriers often hop as small polarons."}}, "run_times": {"this_property": ["r²SCAN+rVV10 single point with band energies, 5 runs (9 atoms, 5×5×5 k-mesh, spin-polarised): from 6 s (bands at 32 k-points) to 21 s (bands at 320 k-points) on 16 vCPUs (AMD EPYC), summing to 64 s.", "r²SCAN+rVV10 single point with band energies (9 atoms, 5×5×5 k-mesh, bands at 1 k-point, spin-polarised): 23 s on 4 vCPUs (Intel Xeon).", "BoltzTraP2, band interpolation and Boltzmann transport (9 atoms, 5 bands, 331 irreducible k-points): 5 s on 4 vCPUs (Intel Xeon).", "Together these used 19 vCPU-minutes."]}}